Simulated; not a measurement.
{"material": "amorphous SiO₂/largely crystalline HfO₂ with an oxide layer of 50% Li and 50% Nb", "family": "dipole layers between amorphous silica and largely crystalline hafnia", "design": {"dopant": "Li", "codopant": "Nb", "share": 50}, "added_cations_1e14_per_cm2": {"Li": 3.63, "Nb": 3.63}, "method": "Learned potentials made this structure. NEP89 quenched the two films, and PET-MAD relaxed them, and then, with every mass set to 25 u, melted the middle of the stack at 5000 K, held it at 3200 K for 4.5 ps, cooled it to 1400 K in 9 ps and then to 100 K, and relaxed it. r²SCAN at 500 eV (PAW, Γ point, dipole correction) then relaxed it for up to 12 steps, towards 0.12 eV/Å. Atoms tagged 0 stayed where the potentials put them, and those tagged 2 moved as one body. The undoped stacks' and crystalline oxides' values were calculated beforehand in the DFT code, with the same PAW files. A threshold shift is the vacuum step of a blank, which is the same stack with a layer of HfO₂, less this stack's.", "check_against_measurements": "This method missed its check: for six elements, differences between mean shifts were 0.32 V off, where 0.25 was allowed and predicting no change gives 0.44. That supports a large change's direction, and not its size. The other quantities are unchecked. No measured shift was compared for Li. No measured shift was compared for Nb.", "limits": "There is no silicon channel, gate metal or fixed charge, and the layer was put at the interface by hand. The potentials have no explicit long-range electrostatics. PET-MAD's energies favour large dipoles more than r²SCAN's do, so it probably exaggerates differences between layers. The slab's free faces can set its gap. The melt's height is fixed by an assumed volume for each oxide, which the added thickness mostly repeats.", "note": "This is one small glass. Its step scatters from glass to glass by 0.6 to 1.2 V, depending on the layer, so only the mean of many is a prediction. A state's shares are as the DFT code divides it among the atoms, and another division would give other shares.", "zero_of_the_shifts": "The blank only adds HfO₂ to HfO₂, which should shift nothing, yet its vacuum step lies 0.26 ± 0.05 V from that of the stack with no layer, for an unknown cause. So the zero of these shifts is unsure by about that much, and those from the blank were mostly more negative than the measured ones.", "threshold_shift_of_all_cells_V": {"mean": -0.575, "standard_error": 0.079, "cells": 125, "mean_from_the_stack_with_no_layer": -0.315}, "r2SCAN": {"vacuum_step_hafnia_less_silica_eV": -0.33, "slab_gap_eV": 3.61, "highest_filled_state_shares": {"O": 0.95, "Si": 0.0, "Hf": 0.05, "Nb": 0.0, "Li": 0.0}, "lowest_empty_state_shares": {"O": 0.32, "Si": 0.0, "Hf": 0.08, "Nb": 0.6, "Li": 0.0}, "threshold_shift_V": -1.278, "largest_force_left_eV_per_angstrom": 0.063, "dopants": {"Li": {"effective_coordination_number": 3.05, "oxygen_bond_angstrom": 1.986, "share_of_its_oxygens_on_Si": 0.55, "share_of_its_oxygens_on_Hf": 0.45}, "Nb": {"effective_coordination_number": 4.56, "oxygen_bond_angstrom": 1.91, "share_of_its_oxygens_on_Si": 0.26, "share_of_its_oxygens_on_Hf": 0.63}}, "Si_O_Si_bridges": 43, "oxygens_on_one_Si": 10, "O_O_bonds": 0}, "structure_from_the_learned_potentials": {"cell_angstrom": [10.5, 10.5, 28.0], "elements": "O O O Si O Si O Si O O O Si Si O Si O Si O O Si O O O Si Si O O O Si Si O Si O Si O Si O Si O Si O O Si O Si O O O O Si O O O O O O O O O O Si O Si O Si O O O O O Si O Hf Hf O Hf O O O O O O Hf O Hf Hf O Hf O Hf O O O O O Hf Hf Hf O O Hf O Hf O O O O Hf Hf O O O Hf O O O Hf O O Hf O O O Hf O O O O O O Hf O Hf O O O Hf O O Hf O O Hf O Nb O Li Nb O Nb Li O O O O O O O O Li O Li O Nb", "tags": "11101001101000111110100100000011100101010110010010110101001111001000111022211212212212111122111211121212112121212212112221222121211121221212122111111111111111111111", "positions_angstrom": [[2.876, 5.762, 9.84], [2.746, 0.76, 11.705], [4.481, 0.555, 9.728], [3.048, 6.274, 8.356], [6.12, 6.332, 9.993], [3.704, 4.766, 5.891], [3.866, 1.414, 7.401], [3.46, 10.228, 10.667], [9.936, 7.932, 12.258], [5.513, 8.206, 5.276], [6.711, 7.949, 11.984], [8.765, 9.824, 6.209], [5.03, 0.634, 8.218], [2.208, 0.648, 5.452], [10.058, 7.622, 10.688], [4.327, 9.13, 11.475], [5.679, 7.469, 8.887], [6.588, 1.082, 14.403], [8.416, 1.541, 9.757], [8.962, 6.721, 6.4], [2.3, 5.344, 12.311], [8.94, 5.704, 7.68], [10.147, 10.12, 5.364], [1.745, 5.255, 10.828], [7.987, 1.631, 8.196], [7.657, 6.452, 5.43], [0.04, 3.918, 8.837], [5.44, 9.821, 7.327], [5.764, 9.775, 5.72], [8.961, 4.293, 8.476], [0.484, 6.251, 10.555], [5.954, 9.198, 11.273], [0.754, 1.205, 9.408], [3.611, 1.467, 5.801], [2.461, 5.691, 5.288], [2.245, 5.366, 13.925], [8.666, 0.412, 7.399], [8.423, 2.746, 10.859], [1.766, 6.825, 7.535], [0.941, 10.05, 9.082], [6.324, 6.992, 7.474], [8.159, 4.106, 9.921], [1.92, 0.383, 13.088], [6.371, 1.542, 8.268], [6.106, 6.777, 5.868], [7.61, 2.422, 12.201], [8.414, 3.063, 7.546], [5.112, 5.533, 5.465], [2.346, 9.585, 9.732], [1.471, 6.856, 5.926], [6.164, 8.864, 9.651], [10.432, 8.946, 9.759], [4.819, 0.511, 5.124], [1.796, 3.581, 10.582], [8.879, 8.308, 6.805], [3.199, 4.123, 14.401], [3.632, 4.993, 7.512], [3.628, 3.132, 5.479], [8.579, 7.163, 10.188], [10.02, 2.794, 11.253], [6.337, 1.487, 12.827], [2.812, 6.776, 14.383], [1.202, 9.896, 5.871], [1.726, 8.403, 5.391], [7.297, 6.696, 11.062], [1.096, 9.805, 7.475], [4.09, 7.516, 8.555], [7.354, 10.024, 5.392], [7.715, 5.629, 12.206], [9.425, 0.024, 14.798], [0.536, 2.758, 9.938], [10.402, 6.494, 5.658], [4.193, 9.549, 22.442], [9.45, 9.544, 22.454], [5.34, 0.796, 22.876], [3.2, 9.778, 18.657], [3.92, 3.242, 18.297], [0.414, 2.544, 21.057], [4.273, 5.914, 17.531], [5.666, 6.048, 21.057], [5.336, 4.298, 22.871], [1.659, 7.8, 19.206], [4.189, 6.045, 22.441], [8.196, 2.544, 20.871], [6.004, 0.986, 16.369], [1.531, 0.796, 21.339], [6.918, 4.214, 19.188], [0.317, 7.987, 17.542], [1.933, 0.734, 19.25], [8.33, 6.125, 18.587], [0.417, 9.545, 21.058], [8.191, 6.047, 20.87], [0.606, 8.31, 15.205], [9.445, 7.788, 19.051], [4.58, 0.297, 17.735], [1.526, 7.794, 21.335], [5.47, 4.301, 17.758], [2.023, 2.602, 18.473], [4.312, 8.034, 18.805], [2.9, 0.8, 22.814], [10.05, 1.082, 16.449], [0.093, 7.79, 22.869], [2.645, 6.085, 18.672], [5.336, 7.796, 22.872], [6.738, 6.133, 17.273], [9.192, 4.354, 17.992], [8.154, 0.796, 22.832], [2.822, 8.494, 15.267], [4.191, 2.545, 22.444], [7.33, 0.8, 19.273], [2.939, 6.042, 20.852], [4.162, 1.748, 15.549], [1.527, 4.294, 21.336], [2.945, 9.556, 20.854], [6.444, 0.108, 11.884], [5.671, 9.549, 21.062], [8.407, 2.55, 18.731], [6.943, 7.795, 19.186], [2.896, 4.297, 22.81], [9.448, 2.541, 22.453], [0.411, 6.043, 21.053], [8.3, 7.884, 14.413], [8.151, 7.796, 22.827], [6.781, 4.296, 21.353], [0.093, 4.293, 22.871], [6.197, 3.038, 16.488], [2.944, 2.543, 20.853], [10.26, 2.013, 18.359], [2.897, 7.798, 22.804], [9.432, 6.609, 16.87], [8.131, 9.483, 18.722], [1.63, 1.251, 16.568], [9.445, 6.042, 22.452], [8.049, 1.493, 16.954], [8.15, 4.295, 22.827], [8.2, 9.553, 20.871], [10.402, 4.826, 16.246], [0.097, 0.793, 22.874], [9.755, 9.784, 17.527], [6.786, 0.797, 21.356], [6.77, 9.365, 17.172], [5.67, 2.546, 21.063], [6.781, 7.797, 21.354], [1.594, 4.418, 19.251], [7.59, 6.106, 14.081], [4.688, 8.278, 15.971], [7.98, 3.064, 15.526], [9.875, 8.934, 13.967], [9.992, 2.864, 15.537], [2.555, 2.484, 15.366], [5.036, 3.934, 13.928], [1.771, 3.717, 16.687], [5.052, 2.41, 12.678], [1.654, 1.879, 13.73], [0.579, 10.097, 12.795], [1.385, 6.236, 17.121], [2.878, 10.03, 14.062], [8.578, 4.877, 15.008], [0.736, 5.027, 14.381], [10.454, 3.106, 13.659], [2.164, 9.056, 17.085], [3.439, 2.629, 11.85], [5.924, 5.643, 14.437], [5.616, 7.736, 17.489]]}, "structure_after_r2SCAN": {"cell_angstrom": [10.5, 10.5, 28.0], "elements": "O O O Si O Si O Si O O O Si Si O Si O Si O O Si O O O Si Si O O O Si Si O Si O Si O Si O Si O Si O O Si O Si O O O O Si O O O O O O O O O O Si O Si O Si O O O O O Si O Hf Hf O Hf O O O O O O Hf O Hf Hf O Hf O Hf O O O O O Hf Hf Hf O O Hf O Hf O O O O Hf Hf O O O Hf O O O Hf O O Hf O O O Hf O O O O O O Hf O Hf O O O Hf O O Hf O O Hf O Nb O Li Nb O Nb Li O O O O O O O O Li O Li O Nb", "tags": "11101001101000111110100100000011100101010110010010110101001111001000111022211212212212111122111211121212112121212212112221222121211121221212122111111111111111111111", "positions_angstrom": [[2.872, 5.764, 9.829], [2.756, 0.877, 11.63], [4.492, 0.559, 9.72], [3.048, 6.274, 8.356], [6.134, 6.341, 9.99], [3.704, 4.766, 5.891], [3.866, 1.414, 7.401], [3.45, 10.271, 10.666], [9.984, 8.036, 12.242], [5.513, 8.206, 5.276], [6.696, 7.982, 11.977], [8.765, 9.824, 6.209], [5.03, 0.634, 8.218], [2.208, 0.648, 5.452], [10.065, 7.668, 10.689], [4.305, 9.172, 11.487], [5.679, 7.472, 8.889], [6.569, 1.131, 14.351], [8.423, 1.546, 9.752], [8.962, 6.721, 6.4], [2.366, 5.394, 12.27], [8.94, 5.704, 7.68], [10.147, 10.12, 5.364], [1.74, 5.287, 10.824], [7.987, 1.631, 8.196], [7.657, 6.452, 5.43], [0.04, 3.918, 8.837], [5.44, 9.821, 7.327], [5.764, 9.775, 5.72], [8.961, 4.293, 8.476], [0.478, 6.282, 10.565], [5.931, 9.231, 11.272], [0.76, 1.227, 9.387], [3.611, 1.467, 5.801], [2.461, 5.691, 5.288], [2.32, 5.547, 13.88], [8.666, 0.412, 7.399], [8.432, 2.755, 10.848], [1.766, 6.825, 7.535], [0.943, 10.071, 9.079], [6.324, 6.992, 7.474], [8.162, 4.116, 9.917], [1.899, 0.582, 13.014], [6.371, 1.542, 8.268], [6.106, 6.777, 5.868], [7.613, 2.442, 12.18], [8.414, 3.063, 7.546], [5.112, 5.533, 5.465], [2.343, 9.608, 9.736], [1.471, 6.856, 5.926], [6.141, 8.873, 9.652], [10.425, 8.969, 9.726], [4.819, 0.511, 5.124], [1.794, 3.61, 10.583], [8.879, 8.308, 6.805], [3.289, 4.337, 14.398], [3.632, 4.993, 7.512], [3.628, 3.132, 5.479], [8.583, 7.213, 10.19], [10.024, 2.811, 11.239], [6.321, 1.537, 12.787], [2.865, 6.994, 14.24], [1.202, 9.896, 5.871], [1.726, 8.403, 5.391], [7.305, 6.734, 11.057], [1.096, 9.805, 7.475], [4.09, 7.516, 8.555], [7.354, 10.024, 5.392], [7.732, 5.69, 12.209], [9.481, 0.24, 14.734], [0.547, 2.772, 9.938], [10.402, 6.494, 5.658], [4.241, 9.83, 22.32], [9.498, 9.825, 22.332], [5.388, 1.077, 22.754], [3.202, 10.019, 18.561], [4.013, 3.544, 18.176], [0.462, 2.825, 20.935], [4.34, 6.198, 17.371], [5.714, 6.329, 20.935], [5.384, 4.58, 22.749], [1.713, 8.075, 19.091], [4.237, 6.327, 22.319], [8.244, 2.826, 20.749], [6.064, 1.178, 16.318], [1.579, 1.077, 21.217], [6.957, 4.496, 19.039], [0.359, 8.236, 17.444], [1.985, 1.012, 19.132], [8.374, 6.398, 18.478], [0.465, 9.827, 20.937], [8.239, 6.329, 20.748], [0.634, 8.508, 15.116], [9.482, 8.053, 18.952], [4.618, 0.493, 17.667], [1.574, 8.076, 21.213], [5.55, 4.579, 17.566], [2.124, 2.895, 18.403], [4.332, 8.257, 18.691], [2.948, 1.082, 22.692], [10.113, 1.324, 16.37], [0.141, 8.072, 22.747], [2.739, 6.376, 18.553], [5.384, 8.078, 22.75], [6.799, 6.439, 17.132], [9.264, 4.622, 17.921], [8.202, 1.078, 22.71], [2.865, 8.696, 15.167], [4.239, 2.827, 22.322], [7.346, 1.071, 19.149], [2.987, 6.324, 20.73], [4.225, 1.962, 15.502], [1.575, 4.575, 21.215], [2.993, 9.838, 20.732], [6.426, 0.148, 11.855], [5.719, 9.83, 20.94], [8.454, 2.814, 18.619], [6.979, 8.079, 19.06], [2.944, 4.578, 22.688], [9.496, 2.823, 22.332], [0.459, 6.324, 20.932], [8.307, 8.103, 14.368], [8.199, 8.078, 22.705], [6.829, 4.578, 21.231], [0.141, 4.574, 22.749], [6.278, 3.265, 16.357], [2.992, 2.825, 20.731], [10.296, 2.27, 18.262], [2.945, 8.079, 22.682], [9.501, 6.849, 16.784], [8.182, 9.762, 18.608], [1.69, 1.457, 16.471], [9.493, 6.323, 22.331], [8.113, 1.723, 16.852], [8.198, 4.576, 22.705], [8.248, 9.835, 20.749], [10.478, 5.061, 16.197], [0.145, 1.074, 22.752], [9.827, 10.037, 17.444], [6.834, 1.078, 21.234], [6.833, 9.635, 17.054], [5.718, 2.828, 20.941], [6.829, 8.078, 21.232], [1.671, 4.708, 19.135], [7.606, 6.31, 14.055], [4.752, 8.564, 15.831], [8.063, 3.287, 15.445], [9.882, 9.136, 13.912], [10.045, 3.102, 15.446], [2.61, 2.666, 15.283], [5.11, 4.063, 13.874], [1.823, 3.923, 16.602], [5.063, 2.494, 12.616], [1.69, 2.101, 13.617], [0.568, 10.286, 12.697], [1.468, 6.487, 17.014], [2.863, 10.259, 14.006], [8.63, 5.12, 14.975], [0.804, 5.229, 14.322], [10.535, 3.386, 13.622], [2.213, 9.277, 16.964], [3.465, 2.737, 11.764], [5.957, 5.813, 14.433], [5.649, 8.009, 17.375]]}, "run_times": ["melt and quench of 2 cells with the learned potential PET-MAD, 64 runs (164 atoms): 2,127 to 5,883 s each on 4 vCPUs (AMD EPYC, Intel Xeon).", "r²SCAN relaxation, 125 runs (164 atoms): 100 to 627 s each on 16 vCPUs (AMD EPYC, Intel Xeon).", "HSE06 single point, 4 runs (164 atoms): 667 to 823 s each on 16 vCPUs (AMD EPYC, Intel Xeon)."]}